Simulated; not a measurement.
{"material": "amorphous SiO₂/largely crystalline HfO₂ with an oxide layer of 50% Eu and 50% Lu, at 10.9×10¹⁴ cations/cm²", "family": "thinner and thicker dipole layers between amorphous silica and largely crystalline hafnia", "design": {"dopant": "Eu", "codopant": "Lu", "share": 50, "cations": 12}, "added_cations_1e14_per_cm2": {"Eu": 5.44, "Lu": 5.44}, "method": "Learned potentials made this structure. NEP89 quenched the two films, and PET-MAD relaxed them, and then, with every mass set to 25 u, melted the middle of the stack at 5000 K, held it at 3200 K for 4.5 ps, cooled it to 1400 K in 9 ps and then to 100 K, and relaxed it. r²SCAN in VASP at 420 eV (PAW, Γ point, dipole correction) then relaxed it for up to 12 steps, towards 0.12 eV/Å. Atoms tagged 0 stayed where the potentials put them, and those tagged 2 moved as one body. A threshold shift is the vacuum step of a blank, which is the same stack with a layer of HfO₂, less this stack's. The learned potential is poor for open 4f shells, so it melted Y in place of Eu, and only the DFT relaxation tells the two apart. There Eu is trivalent, with its 4f electrons held in the core, so their levels are left out of the gap. Our DFT code has no PAW file of Eu, Gd or Yb with 4f in the core, so VASP calculated these cells. The undoped ones are our DFT code's. The blank's layer has as many cations as this one. What HSE06 adds to the blank is taken from a blank with eight. No cell was tested for whether bonds still join the silica to the hafnia.", "check_against_measurements": "At this dose the method failed its check. With La, Al and Y, mean shifts from the blank were 0.37 V off, where predicting no shift gives 0.29, though the three came out in the measured order. From the stack with no layer, which wasn't the check's zero, they were 0.20 V off. The measured values were interpolated or scaled from other doses, and the other elements and quantities are unchecked at this one. No measured shift was compared for Eu. No measured shift was compared for Lu.", "limits": "There is no silicon channel, gate metal or fixed charge, and the layer was put at the interface by hand. The potentials have no explicit long-range electrostatics. PET-MAD's energies favour large dipoles more than r²SCAN's do, so it probably exaggerates differences between layers. The slab's free faces can set its gap. The melt's height is fixed by an assumed volume for each oxide, which the added thickness mostly repeats.", "note": "This is one small glass. Its step scatters from glass to glass by 0.6 to 1.2 V, depending on the layer, so only the mean of many is a prediction. A state's shares are of its weight inside VASP's PAW spheres, and another division would give other shares.", "zero_of_the_shifts": "The blank only adds HfO₂ to HfO₂, which should shift nothing, yet its vacuum step lies 0.41 ± 0.05 V from that of the stack with no layer, for an unknown cause. So the zero of these shifts is unsure by about that much, and those from the blank were mostly more negative than the measured ones.", "threshold_shift_of_all_cells_V": {"mean": -0.545, "standard_error": 0.083, "cells": 128, "mean_from_the_stack_with_no_layer": -0.135}, "r2SCAN": {"vacuum_step_hafnia_less_silica_eV": -0.767, "slab_gap_eV": 3.935, "highest_filled_state_shares": {"O": 0.86, "Si": 0.0, "Hf": 0.01, "Lu": 0.01, "Eu": 0.12}, "lowest_empty_state_shares": {"O": 0.14, "Si": 0.0, "Hf": 0.85, "Lu": 0.0, "Eu": 0.0}, "threshold_shift_V": -2.025, "largest_force_left_eV_per_angstrom": 0.177, "dopants": {"Eu": {"effective_coordination_number": 5.36, "oxygen_bond_angstrom": 2.278, "share_of_its_oxygens_on_Si": 0.11, "share_of_its_oxygens_on_Hf": 0.79}, "Lu": {"effective_coordination_number": 4.6, "oxygen_bond_angstrom": 2.15, "share_of_its_oxygens_on_Si": 0.38, "share_of_its_oxygens_on_Hf": 0.43}}, "Si_O_Si_bridges": 44, "oxygens_on_one_Si": 8, "O_O_bonds": 0}, "structure_from_the_learned_potentials": {"cell_angstrom": [10.5, 10.5, 31.0], "elements": "O O O O O O Si O O O O Si O Si O O O O O O Si Si O O O Si O O Si Si O O Si O O O Si Si O O O Si O Si O Si O O O O O Si Si Si O O Si Si O Si O Si O Si O O O Si O O O Si O Hf Hf O O Hf O Hf Hf O O Hf O O Hf O O O O O Hf Hf Hf O O O O O O Hf O Hf O O O Hf O Hf O Hf Hf Hf O O Hf O O O O O O Hf O O O O O O O O Hf O O O Hf Hf O O Hf Hf O O Lu O O Lu O Eu O O Lu Lu Eu O O O O O O O O Eu Eu O O Lu Eu Lu Eu O O O", "tags": "011100101001001010101011100101000010110010110100011001110010010011011101122211221122222221111111222122221222111221111121211112221121122121222111111111111111111111111111111111", "positions_angstrom": [[5.513, 0.102, 5.771], [9.605, 0.712, 10.068], [7.92, 7.257, 12.298], [4.5, 4.294, 11.161], [1.048, 9.253, 6.535], [4.401, 6.578, 8.659], [4.327, 3.309, 9.857], [0.268, 1.223, 5.73], [6.45, 2.703, 11.961], [9.171, 1.807, 7.716], [7.974, 6.078, 5.602], [5.45, 3.974, 12.455], [6.774, 4.021, 6.58], [9.333, 6.546, 8.344], [8.248, 0.59, 12.455], [2.059, 8.61, 8.848], [9.596, 8.964, 11.306], [5.366, 3.629, 8.662], [9.312, 6.695, 9.957], [2.837, 3.448, 9.222], [5.13, 7.673, 9.589], [8.251, 4.642, 6.38], [4.491, 1.849, 10.574], [5.364, 7.802, 13.035], [4.779, 3.458, 13.846], [6.03, 10.327, 8.785], [4.247, 4.987, 6.617], [6.458, 0.292, 10.273], [10.263, 1.562, 8.868], [2.514, 8.666, 10.382], [8.074, 7.434, 7.789], [4.642, 2.486, 6.363], [9.298, 1.867, 6.096], [9.106, 3.44, 5.658], [0.271, 0.528, 12.423], [2.879, 0.58, 6.27], [5.765, 1.256, 11.389], [1.37, 6.114, 12.015], [4.71, 0.629, 8.244], [7.489, 8.835, 5.675], [2.76, 0.667, 13.288], [4.408, 0.924, 6.654], [2.037, 7.445, 11.34], [1.791, 0.772, 12.015], [7.22, 0.104, 7.732], [2.121, 5.964, 15.019], [5.75, 8.758, 8.548], [9.016, 5.047, 7.77], [2.831, 7.26, 6.714], [1.897, 2.351, 11.509], [2.177, 10.135, 10.935], [1.318, 0.357, 6.65], [1.547, 7.996, 7.441], [1.581, 3.426, 10.294], [2.082, 5.569, 13.381], [1.404, 4.884, 10.957], [7.268, 7.373, 6.355], [4.265, 6.544, 7.037], [5.513, 0.5, 12.789], [5.257, 3.793, 7.049], [1.049, 0.831, 8.187], [6.358, 6.873, 12.218], [5.643, 7.14, 6.395], [7.098, 10.354, 6.12], [6.268, 5.323, 12.763], [4.126, 8.58, 10.495], [0.276, 7.023, 7.723], [9.461, 0.075, 11.573], [1.742, 7.536, 15.174], [0.264, 2.98, 9.499], [8.124, 0.929, 5.458], [9.27, 7.392, 11.441], [9.603, 1.918, 20.885], [0.449, 1.934, 25.111], [0.45, 7.189, 25.11], [5.702, 3.087, 25.533], [1.968, 7.268, 17.829], [5.757, 9.052, 19.804], [9.203, 8.339, 25.534], [9.2, 9.774, 24.006], [0.549, 0.528, 21.438], [9.214, 10.042, 21.903], [2.194, 8.336, 25.536], [7.449, 7.19, 25.114], [7.449, 0.685, 23.525], [3.948, 0.685, 23.523], [2.199, 4.523, 24.013], [5.7, 8.338, 25.542], [9.2, 5.896, 25.483], [5.704, 4.824, 21.824], [7.797, 10.227, 19.795], [2.042, 1.85, 21.321], [0.434, 8.423, 16.612], [1.047, 1.165, 16.866], [7.714, 0.927, 21.344], [0.557, 9.591, 20.008], [7.453, 3.411, 23.718], [3.949, 5.936, 23.528], [0.452, 5.928, 23.53], [7.327, 7.672, 19.675], [0.451, 3.402, 23.721], [3.949, 7.187, 25.114], [5.696, 0.647, 25.48], [2.198, 9.772, 24.004], [4.456, 2.349, 20.346], [0.449, 8.652, 23.711], [2.202, 5.894, 25.484], [5.701, 4.527, 24.009], [2.264, 9.943, 21.968], [3.809, 0.769, 21.417], [6.065, 9.891, 18.021], [5.699, 9.775, 24.01], [9.203, 4.525, 24.012], [7.274, 6.289, 21.381], [5.576, 3.312, 17.618], [8.996, 7.38, 21.656], [2.414, 8.651, 19.293], [10.174, 10.104, 15.956], [2.197, 3.084, 25.541], [1.603, 2.556, 18.151], [3.95, 3.41, 23.724], [9.002, 4.71, 21.726], [2.362, 7.275, 20.792], [3.945, 6.08, 21.379], [2.339, 4.805, 21.892], [9.198, 0.644, 25.478], [3.95, 8.658, 23.725], [0.449, 0.678, 23.526], [4.048, 4.991, 19.658], [3.824, 10.097, 19.808], [7.448, 5.937, 23.53], [9.552, 1.799, 17.379], [9.209, 8.638, 20.066], [9.2, 3.086, 25.538], [5.698, 5.896, 25.482], [5.509, 7.449, 21.387], [7.45, 1.941, 25.107], [9.042, 3.715, 19.952], [7.448, 8.658, 23.723], [2.198, 0.642, 25.477], [3.948, 1.937, 25.109], [5.687, 3.744, 19.549], [5.795, 10.391, 21.62], [10.128, 6.892, 19.382], [4.858, 0.498, 16.728], [9.888, 6.668, 16.569], [4.408, 9.224, 15.626], [0.654, 5.548, 17.942], [4.355, 7.9, 18.818], [8.218, 0.092, 17.283], [7.34, 5.082, 19.67], [1.746, 9.814, 17.599], [7.202, 1.642, 13.928], [5.744, 4.411, 15.812], [9.559, 3.534, 16.008], [6.207, 6.288, 16.685], [7.607, 3.483, 15.022], [6.683, 0.733, 15.708], [10.36, 6.573, 12.33], [0.61, 2.243, 15.155], [1.213, 4.839, 15.786], [9.172, 4.5, 17.959], [3.076, 1.512, 16.037], [2.551, 2.685, 14.411], [8.098, 6.561, 17.863], [7.248, 2.534, 20.22], [0.482, 4.443, 19.869], [4.267, 9.469, 13.59], [0.43, 6.116, 21.336], [4.32, 7.391, 16.756], [2.424, 3.411, 19.943], [3.664, 5.672, 15.554], [9.132, 8.734, 17.937], [6.098, 6.908, 10.598]]}, "structure_after_r2SCAN": {"cell_angstrom": [10.5, 10.5, 31.0], "elements": "O O O O O O Si O O O O Si O Si O O O O O O Si Si O O O Si O O Si Si O O Si O O O Si Si O O O Si O Si O Si O O O O O Si Si Si O O Si Si O Si O Si O Si O O O Si O O O Si O Hf Hf O O Hf O Hf Hf O O Hf O O Hf O O O O O Hf Hf Hf O O O O O O Hf O Hf O O O Hf O Hf O Hf Hf Hf O O Hf O O O O O O Hf O O O O O O O O Hf O O O Hf Hf O O Hf Hf O O Lu O O Lu O Eu O O Lu Lu Eu O O O O O O O O Eu Eu O O Lu Eu Lu Eu O O O", "tags": "011100101001001010101011100101000010110010110100011001110010010011011101122211221122222221111111222122221222111221111121211112221121122121222111111111111111111111111111111111", "positions_angstrom": [[5.513, 0.102, 5.771], [9.608, 0.689, 10.045], [8.015, 7.348, 12.297], [4.572, 4.297, 11.141], [1.048, 9.253, 6.535], [4.401, 6.578, 8.659], [4.328, 3.301, 9.849], [0.268, 1.223, 5.73], [6.621, 2.724, 11.669], [9.171, 1.807, 7.716], [7.974, 6.078, 5.602], [5.714, 4.003, 12.271], [6.774, 4.021, 6.58], [9.333, 6.546, 8.344], [8.289, 0.576, 12.426], [2.059, 8.61, 8.848], [9.728, 8.968, 11.325], [5.366, 3.629, 8.662], [9.345, 6.713, 9.957], [2.837, 3.448, 9.222], [5.135, 7.682, 9.586], [8.251, 4.642, 6.38], [4.497, 1.842, 10.561], [5.45, 7.856, 12.992], [5.273, 3.393, 13.711], [6.03, 10.327, 8.785], [4.247, 4.987, 6.617], [6.489, 0.263, 10.257], [10.263, 1.562, 8.868], [2.535, 8.75, 10.355], [8.074, 7.434, 7.789], [4.642, 2.486, 6.363], [9.298, 1.867, 6.096], [9.106, 3.44, 5.658], [0.317, 0.592, 12.388], [2.879, 0.58, 6.27], [5.815, 1.27, 11.324], [1.464, 6.155, 11.907], [4.71, 0.629, 8.244], [7.489, 8.835, 5.675], [2.88, 0.644, 13.168], [4.408, 0.924, 6.654], [2.008, 7.527, 11.257], [1.835, 0.818, 11.978], [7.22, 0.104, 7.732], [2.683, 6.12, 14.699], [5.75, 8.758, 8.548], [9.016, 5.047, 7.77], [2.831, 7.26, 6.714], [1.945, 2.426, 11.523], [2.177, 10.229, 10.833], [1.318, 0.357, 6.65], [1.547, 7.996, 7.441], [1.58, 3.449, 10.276], [2.405, 5.613, 13.118], [1.404, 4.941, 10.84], [7.268, 7.373, 6.355], [4.265, 6.544, 7.037], [5.565, 0.588, 12.753], [5.257, 3.793, 7.049], [1.049, 0.831, 8.187], [6.46, 6.958, 12.168], [5.643, 7.14, 6.395], [7.098, 10.354, 6.12], [6.457, 5.375, 12.618], [4.142, 8.606, 10.488], [0.276, 7.023, 7.723], [9.521, 0.075, 11.563], [2.371, 7.729, 14.748], [0.261, 2.972, 9.508], [8.124, 0.929, 5.458], [9.372, 7.404, 11.448], [10.23, 2.129, 20.49], [1.095, 2.163, 24.674], [1.096, 7.418, 24.673], [6.348, 3.316, 25.096], [2.64, 7.419, 17.426], [6.349, 9.176, 19.468], [9.849, 8.567, 25.097], [9.846, 10.003, 23.569], [1.183, 0.755, 21.02], [9.846, 10.265, 21.472], [2.84, 8.565, 25.099], [8.095, 7.419, 24.678], [8.095, 0.914, 23.088], [4.594, 0.913, 23.086], [2.845, 4.752, 23.576], [6.346, 8.567, 25.105], [9.846, 6.125, 25.046], [6.344, 5.026, 21.396], [8.425, 10.456, 19.353], [2.696, 2.048, 20.937], [0.977, 8.619, 16.235], [1.512, 1.302, 16.483], [8.358, 1.126, 20.912], [1.176, 9.797, 19.626], [8.099, 3.64, 23.281], [4.595, 6.165, 23.091], [1.098, 6.156, 23.093], [7.954, 7.888, 19.312], [1.097, 3.63, 23.284], [4.595, 7.416, 24.677], [6.342, 0.876, 25.043], [2.844, 10.001, 23.568], [5.121, 2.536, 19.987], [1.095, 8.88, 23.274], [2.848, 6.123, 25.047], [6.347, 4.756, 23.572], [2.905, 10.152, 21.531], [4.438, 0.953, 20.981], [6.633, 9.848, 17.639], [6.345, 10.004, 23.573], [9.849, 4.754, 23.575], [7.93, 6.497, 20.987], [6.096, 3.566, 17.347], [9.627, 7.616, 21.218], [2.994, 8.845, 18.902], [10.749, 10.256, 15.524], [2.843, 3.312, 25.104], [2.091, 2.604, 17.814], [4.596, 3.639, 23.287], [9.627, 4.921, 21.319], [3.02, 7.536, 20.439], [4.572, 6.315, 20.963], [3.002, 5.028, 21.472], [9.844, 0.873, 25.041], [4.596, 8.887, 23.288], [1.095, 0.906, 23.089], [4.7, 5.227, 19.27], [4.408, 10.362, 19.273], [8.094, 6.166, 23.093], [10.029, 1.98, 16.986], [9.829, 8.867, 19.638], [9.846, 3.315, 25.101], [6.344, 6.125, 25.046], [6.162, 7.641, 21.023], [8.096, 2.17, 24.67], [9.663, 3.909, 19.56], [8.094, 8.887, 23.286], [2.844, 0.871, 25.04], [4.594, 2.166, 24.672], [6.324, 3.981, 19.261], [6.411, 10.561, 21.188], [10.82, 7.197, 18.911], [5.174, 0.547, 16.678], [10.482, 6.849, 16.119], [4.804, 9.318, 15.544], [1.214, 5.764, 17.537], [4.924, 8.032, 18.565], [8.654, 0.268, 16.907], [7.978, 5.298, 19.291], [2.259, 9.966, 17.236], [7.272, 1.804, 13.775], [6.206, 4.551, 15.521], [10.0, 3.737, 15.597], [6.72, 6.415, 16.308], [7.974, 3.613, 14.693], [6.89, 0.994, 15.578], [10.446, 6.535, 12.329], [1.054, 2.415, 14.809], [1.832, 5.004, 15.544], [9.762, 4.708, 17.589], [3.524, 1.575, 15.698], [2.994, 2.859, 14.078], [8.631, 6.768, 17.431], [7.894, 2.736, 19.815], [1.077, 4.674, 19.428], [4.327, 9.497, 13.586], [1.09, 6.37, 20.906], [4.854, 7.458, 16.53], [3.049, 3.604, 19.492], [4.238, 5.812, 15.154], [9.719, 8.925, 17.513], [6.166, 6.96, 10.559]]}, "run_times": ["melt and quench of 2 cells with the learned potential PET-MAD, 64 runs (174 atoms): 2,977 to 5,186 s each on 4 vCPUs (AMD EPYC, Intel Xeon).", "r²SCAN relaxation in VASP, 128 runs (174 atoms): 2,202 to 7,858 s each on 16 vCPUs (AMD EPYC, Intel Xeon).", "HSE06 single point in VASP, 4 runs (174 atoms): 1,638 to 2,605 s each on 16 vCPUs (AMD EPYC, Intel Xeon)."]}